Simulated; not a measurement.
{"formula": "AgBi2TeO8", "space_group": "C2/m", "property": "electric field gradients and quadrupole couplings", "method": {"name": "r²SCAN", "program": "dft", "known_error": "In our tests on 74 crystals, 83 quadrupole couplings of various elements lay typically 10% from the measured ones, and within 25% four times in five, though small ones can be far off."}, "notes": ["The gradients are for atoms at rest. Vzz is the tensor's principal value of largest size. A coupling is the size of eQVzz/h, for the isotope's tabulated quadrupole moment Q (Stone, IAEA, INDC(NDS)-0833, 2021, and for Bi arXiv:2503.19488). A site's number counts its element's sites in the structure's order. The gradients are calculated with harder PAW data than usual, which can change the gradients at elements other than Bi by about a tenth.", "Spin–orbit coupling is left out, which can move the gradients at and beside Bi and Te. In our tests it moved some heavy elements' by next to nothing, and Bi's in Bi₂Se₃ by over half."], "caution": "Some of these results are doubtful; see the notes after them.", "structure": {"cell": {"a": 7.071, "b": 6.807, "c": 6.977, "beta": 95.6}, "sites": [["Ag", "2a", 0, 0, 0], ["Bi", "4i", 0.4853, 0, 0.2476], ["Te", "2c", 0, 0, 0.5], ["O", "4g", 0, 0.2977, 0], ["O", "4h", 0, 0.2867, 0.5], ["O", "4i", 0.1559, 0, 0.2791], ["O", "4i", 0.207, 0, 0.6954]], "relaxed_in": "r²SCAN", "starting_structure": "a calculated one from the Alexandria database"}, "values": {"sites": {"Ag": {"Vzz_1e21_V_per_m2": -4.56, "asymmetry": 0.55}, "Bi": {"Vzz_1e21_V_per_m2": -14.7, "asymmetry": 0.53, "Vzz_axis": "at 80° to its shortest bond (to O)", "isotope": "209Bi", "quadrupole_coupling_size_MHz": 150, "highest_NQR_line_MHz": 24.4}, "Te": {"Vzz_1e21_V_per_m2": -9.76, "asymmetry": 0.15}, "O1": {"Vzz_1e21_V_per_m2": -13.1, "asymmetry": 0.09, "isotope": "17O", "quadrupole_coupling_size_MHz": 8.1, "highest_NQR_line_MHz": 2.43}, "O2": {"Vzz_1e21_V_per_m2": -12.7, "asymmetry": 0.51, "isotope": "17O", "quadrupole_coupling_size_MHz": 7.83, "highest_NQR_line_MHz": 2.24}, "O3": {"Vzz_1e21_V_per_m2": -13.8, "asymmetry": 0.55, "isotope": "17O", "quadrupole_coupling_size_MHz": 8.53, "highest_NQR_line_MHz": 2.43}, "O4": {"Vzz_1e21_V_per_m2": 14.5, "asymmetry": 0.42, "isotope": "17O", "quadrupole_coupling_size_MHz": 8.95, "highest_NQR_line_MHz": 2.6}}}, "ground_state": {"method": "r²SCAN", "program": "dft", "energy_above_hull_meV_per_atom": 104, "magnetic_order": "none"}, "notes_on_the_results": {"notes": ["By Löwdin's projections, Bi's p orbital along the axis of Vzz holds 0.53 electrons, and the two across it 0.51 each on average. These counts move charge from anions to cations, so they compare only between sites with like neighbours, and to about 0.03 electron. In our tests an imbalance of under 0.2 electron followed the gradient poorly.", "At Ag, Te, O1, O2, O3 and O4, a coarser mesh of k-points may change the gradient by up to a quarter, or by 0.04 × 10²¹ V/m² where it is small."]}, "run_times": {"this_property": ["r²SCAN single point with electric field gradients, 2 runs (12 atoms, 800 eV cutoff): 25 s (576 k-points) and 46 s (1,080 k-points) on 16 vCPUs (AMD EPYC).", "r²SCAN single point (12 atoms, 576 k-points): 19 s on 16 vCPUs (AMD EPYC).", "Together these used 24 vCPU-minutes."]}}